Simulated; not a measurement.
{"series": "on hydroxylated monoclinic ZrO₂(-111), with 4.5 bridging OH per nm²: first a precursor of Zr binds at O–H and loses NMe₂ as HNMe₂; and in this step the radical OH replaces the grafted group's NMe₂, which leaves as a radical", "what_changes": "the rest of the precursor", "about": "These values are gathered from the members' own records, and the series may have further members that aren't given here. A pair of members is compared in the methods that have both. The methods disagree on it if two put it in opposite orders, each by more than any stated margin, and it's otherwise too close to tell if one is within that margin. Signs are counted likewise. A percentage is null where the mean size is within the margin. Agreement between methods doesn't show that they're right.", "quantities": [{"quantity": "the reaction energy, in eV", "methods_and_checks": ["Plane-wave PAW DFT on slabs in the DFT code, with no zero-point terms. A learned potential proposed the structures, r²SCAN+rVV10 converged them, and any other method is a single point on those. This sort of step hasn't been checked against measurements. Where 17 of our saddles' energies from the gas were set against experiments, mostly for small molecules on silicon and metals, r²SCAN+rVV10 was off by 0.38 eV on average (70% of their mean size), and too low in 16. On the same structures the error was 0.30 eV (55%) in rev-vdW-DF2, 0.28 eV (51%) in RPBE. RPBE has no dispersion term, so can put a state that dispersion binds, as it does a large adsorbed molecule, far too high. The methods' agreement is therefore also counted without it."], "members": [{"member": "Zr(NMe₂)₄", "r²SCAN+rVV10": -1.92, "HSE06-D3(BJ)": -1.76, "rev-vdW-DF2": -1.96, "RPBE": -2.52, "ωB97M-V": -1.8}, {"member": "ZrCp(NMe₂)₃", "r²SCAN+rVV10": -2.22, "HSE06-D3(BJ)": -2.07, "rev-vdW-DF2": -2.25, "RPBE": -2.82, "ωB97M-V": -2.07}], "agreement": {"margin": 0.03, "all methods but RPBE": {"on_each_member's_sign": {"agree": 2, "disagree": 0}, "on_each_pair's_order": {"agree": 1, "disagree": 0}}, "all methods": {"on_each_member's_sign": {"agree": 2, "disagree": 0}, "on_each_pair's_order": {"agree": 1, "disagree": 0}}, "HSE06-D3(BJ) against r²SCAN+rVV10": {"on_each_member's_sign": {"agree": 2, "disagree": 0}, "on_each_pair's_order": {"agree": 1, "disagree": 0}, "mean_difference": 0.155, "mean_absolute_difference_as_percent_of_the_mean_size": 7.5, "mean_absolute_difference_in_changes_between_members_as_percent_of_their_mean_size": 3.3}, "rev-vdW-DF2 against r²SCAN+rVV10": {"on_each_member's_sign": {"agree": 2, "disagree": 0}, "on_each_pair's_order": {"agree": 1, "disagree": 0}, "mean_difference": -0.035, "mean_absolute_difference_as_percent_of_the_mean_size": 1.7, "mean_absolute_difference_in_changes_between_members_as_percent_of_their_mean_size": 3.3}, "ωB97M-V against r²SCAN+rVV10": {"on_each_member's_sign": {"agree": 2, "disagree": 0}, "on_each_pair's_order": {"agree": 1, "disagree": 0}, "mean_difference": 0.135, "mean_absolute_difference_as_percent_of_the_mean_size": 6.5, "mean_absolute_difference_in_changes_between_members_as_percent_of_their_mean_size": 10.0}, "RPBE against r²SCAN+rVV10": {"on_each_member's_sign": {"agree": 2, "disagree": 0}, "on_each_pair's_order": {"agree": 1, "disagree": 0}, "mean_difference": -0.6, "mean_absolute_difference_as_percent_of_the_mean_size": 29.0, "mean_absolute_difference_in_changes_between_members_as_percent_of_their_mean_size": 0.0}}}]}